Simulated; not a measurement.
{"fragment": "Ni(tmeda)Cl2", "formula": "NiC6H16N2Cl2", "covered_by": "Si*, 4 in the cell, or 2.6 a nm²", "abbreviations": {"tmeda": "tetramethylethylenediamine, C6H16N2"}, "face": "NiSi(111)", "about": "Part of a network of reactions for the thermal atomic layer deposition of NiSi on itself. The slab was cut from the crystal at rev-vdW-DF2's lattice (a = 5.156, b = 3.364, c = 5.600 Å), and is 8.2 Å thick, with its lowest 57% of atoms held and Ni and Si outermost. In rev-vdW-DF2 it had the lowest surface energy, by only 1 to 3%, of 39 endings of 9 low-index faces that aren't polar, each in its smallest cell, at chemical potentials midway between those of the film's equilibria with its two neighbouring solids. In rev-vdW-DF2's tests of this slab with Cl, CO and an adatom, a finer k-mesh than the energies' moved an energy of adsorption by up to 0.01 eV (0.8%), a wider cell (where the site was the same) by 0.009 eV (0.7%), and more held layers by 0.03 eV (2.3%), where the percentages are of those energies' mean size.", "method": "Plane-wave PAW DFT in our DFT code. rev-vdW-DF2 made the structures and vibrations, from starts that learned potentials proposed, and r²SCAN+rVV10, optB88-vdW and RPBE are single points on those structures. optB88-vdW is close kin to rev-vdW-DF2, so their agreement shows little. RPBE has no dispersion, so it binds large fragments too weakly, to the slab and to each other. A star marks what is adsorbed. Energies are electronic, with no zero-point energy unless they say so. PET-MAD ran with D3 dispersion. The slab is Ni56Si64, with its lowest 68 atoms held, in a cell of 1.54 nm² by 27.5 Å, with a dipole correction. Its k-mesh is 2×2 shifted for structures and 3×3 shifted for energies, which are extrapolated from a Gaussian smearing of 0.2 eV. Each energy had a search for lower electronic states. rev-vdW-DF2's also tested for a magnet, and the other methods have spin only where it found one. In a bond or a structure the slab's atoms are marked (s) and the layer's (l), and z is from the slab's highest atom under the layer alone. Atoms count as bonded within 1.22 times the sum of their covalent radii plus 0.1 Å, and hollows of different stacking aren't told apart. Wavenumbers are with the slab held still, so by the reduced mass the stretch of a bond to one of its atoms is too low, by up to about half where that atom is much the lighter. The layer is held still too, so the stretch of a heavy atom's bond to one of its light atoms can be several times too low. The layer serves as the surface. Its atoms stay near their places in the lowest arrangement found in which all touch the slab, and none of the slab's moves by over about 1.8 Å. Each energy is taken against that layer alone. Whatever the equation names is added to the whole layer. Whether such a layer would form, or last at a process's temperature, isn't tested here.", "the_layer_alone_in_rev-vdW-DF2": {"copies_by_their_bonds": {"Si to 2 Ni and 3 Si": 4}}, "known_errors": ["Against 9 binding energies of H, O and small molecules on Ru, Rh and Ir, derived from measurements, the mean absolute error was 0.33 eV (29% of the mean size) in rev-vdW-DF2, 0.49 (43%) in r²SCAN+rVV10, 0.33 (29%) in optB88-vdW and 0.29 (25%) in RPBE. In rev-vdW-DF2, all of them were too strong. RPBE's error is mostly that of NH₃ and two alkanes, which it binds too weakly or not at all. In rev-vdW-DF2, 7 differences between them of over 0.2 eV (0.61 on average) were 25% off, and 100% had the right sign. So rev-vdW-DF2 missed our pass mark (0.2 eV and 25%, with differences under 50% off and 85% right in sign). Trends between faces are barely tested. No measured case had a halogen, a precursor or a large ligand, or was on Mo or a compound.", "In all 26 whole reactions that were checked against tabulated enthalpies (of metal halides, carbonyls and RuO₄), all four methods put the way from the gaseous precursor to the film too far uphill, by a mean 1.6 to 1.9 eV a molecule (47% to 57% of the mean size). Their spread doesn't show this error, and how it's shared among the steps is unknown.", "That check is of clean faces. Among spectators only two values were checked, water's binding among O on Ru and CO's barrier to burning among O on Rh (with 0.44 of a layer, against the measured 0.5), and the mean absolute error was 0.18 eV (20% of the mean size) in rev-vdW-DF2, 0.33 (37%) in r²SCAN+rVV10, 0.18 (21%) in optB88-vdW and 0.27 (30%) in RPBE. These are too few for a pass.", "A lower arrangement may exist. A fragment that is no step's reactant has seldom had such a start.", "Of 161 random states and tops on covered faces, a search twice as long from another seed found one lower by over 0.1 eV for 29 (18%), by 1.12 eV at most, and only a higher one for 25. It found one for 1 of the 2 that had none.", "In 14 random cases with no spin in the narrower cells, VASP's r²SCAN+rVV10 gave the saddles' heights over their two ends within 0.008 eV of this program's on average (1.0% of their mean size), and 0.04 eV at worst."], "search": "The learned potential PET-MAD relaxed 112 starts, and then 96 changes to the lowest. The starts brought the free molecule down onto the layer, and as that could bond its centre to the surface, 72 more were docked. Another learned potential relaxed the lowest again, with more starts. DFT relaxed 4 of the proposed structures.", "reaction": "Ni(tmeda)Cl2(g) → Ni(tmeda)Cl2*", "its_energy_eV": {"covered": {"rev-vdW-DF2": -1.9, "r²SCAN+rVV10": -1.54, "optB88-vdW": -2.02, "RPBE": -0.19, "range": "1.83 eV, 130% of their mean size (0.48 eV without RPBE)", "signs": "agree"}, "clean": {"rev-vdW-DF2": -2.21, "r²SCAN+rVV10": -2.18, "optB88-vdW": -2.35, "RPBE": -0.49}}, "rise_from_the_clean_face_eV": {"rev-vdW-DF2": 0.31, "r²SCAN+rVV10": 0.64, "optB88-vdW": 0.33, "RPBE": 0.31, "range": "0.33 eV, 83% of their mean size (0.33 eV without RPBE)", "signs": "agree"}, "in_rev-vdW-DF2": {"bonded": "Ni to 1 Si; Cl to 1 Si; Cl to 1 Ni", "bonded_on_the_clean_face": "Ni to 1 Si; Cl to 1 Si (×2)", "bonds_to_the_slab_Å": {"Ni1–Si(l)": [2.24], "Cl26–Si(s)": [2.4], "Cl27–Ni(s)": [2.48]}, "own_bonds_Å": {"Ni1–N6": 2.2, "C2–N6": 1.48, "N6–C7": 1.48, "N6–C11": 1.48, "C11–C14": 1.52, "Ni1–N17": 2.24, "C14–N17": 1.48, "N17–C18": 1.47, "N17–C22": 1.47, "Ni1–Cl26": 2.26, "Ni1–Cl27": 2.25}, "bader_charge_e": -0.49, "bader_charges_e": {"Ni1": 0.46, "C2": 0.29, "N6": -0.94, "C7": 0.3, "C11": 0.31, "C14": 0.32, "N17": -0.93, "C18": 0.31, "C22": 0.31, "Cl26": -0.61, "Cl27": -0.54}, "work_function_eV": {"the_layer_alone": 4.86, "with_it": 3.61}, "moment_of_the_cell_μB": 0.42, "wavenumbers_cm-1": "42 48 51 64 70 91 114 117 139 158 172 180 187 201 211 229 232 263 269 275 290 296 317 372 378 433 441 443 476 569 759 781 916 938 990 998 1009 1027 1044 1082 1083 1105 1143 1165 1195 1226 1232 1268 1270 1333 1364 1390 1392 1411 1420 1426 1430 1431 1437 1441 1444 1450 1452 1454 1457 2869 2881 2881 2887 2888 2894 2979 2989 2991 2997 2998 3010 3043 3051 3053 3058", "structure_Å": "Ni1 0.00 0.00 2.40; C2 2.09 1.97 3.57; H3 2.02 2.57 2.65; H4 2.45 2.62 4.39; H5 2.80 1.16 3.40; N6 0.75 1.43 3.89; C7 -0.14 2.58 4.13; H8 -1.15 2.26 4.40; H9 -0.21 3.18 3.21; H10 0.27 3.21 4.94; C11 0.83 0.57 5.10; H12 0.98 1.19 6.00; H13 1.71 -0.07 4.99; C14 -0.42 -0.28 5.27; H15 -1.32 0.36 5.28; H16 -0.39 -0.81 6.24; N17 -0.59 -1.24 4.16; C18 0.27 -2.43 4.34; H19 -0.06 -3.01 5.23; H20 1.32 -2.13 4.47; H21 0.21 -3.06 3.45; C22 -1.99 -1.70 4.08; H23 -2.66 -0.85 3.90; H24 -2.09 -2.41 3.24; H25 -2.29 -2.22 5.01; Cl26 2.04 -0.94 2.12; Cl27 -1.99 1.04 2.15; Si(l) -0.73 -1.18 0.63; Si(s) 2.67 -1.08 -0.19; Ni(s) -2.32 0.85 -0.30"}, "notes": ["Each method takes the free molecule at its own lowest spin, with 0 unpaired electrons in rev-vdW-DF2, but 2 in r²SCAN+rVV10 and 2 in RPBE. On the surface they all began from rev-vdW-DF2's spin, so one that favours another may bind it too weakly, by up to several tenths of an eV."], "doubts": ["Some of these results are doubtful; see the notes after them."], "notes_on_the_results": {"doubts": ["In rev-vdW-DF2 1 of 4 starts of Ni(tmeda)Cl2* didn't stay as they were. The lowest of those became Ni(tmeda)* + 2 Cl*, 0.85 eV below the given state, which may be short-lived.", "On PET-MAD 17 of 112 starts of Ni(tmeda)Cl2* on the clean face broke up, so it may split as it lands. Its state is only the lowest that stayed whole."]}, "run_times": ["a search for a fragment's layers with the learned potential PET-MAD (148 atoms): 4,664 s on 16 vCPUs (AMD EPYC).", "anneals by molecular dynamics, and relaxations with a learned potential, and not DFT (124 atoms): 151 s on one shared H100.", "relaxations with a learned potential, and not DFT, 2 runs (124 to 151 atoms): 2 to 30 s each on one shared H100.", "rev-vdW-DF2 relaxation of a slab in our DFT code, 6 runs (124 to 151 atoms): 128 to 3,299 s each on 16 vCPUs (AMD EPYC, Intel Xeon).", "rev-vdW-DF2 single point on a slab in our DFT code, with a search for lower electronic states, 3 runs (124 atoms): 51 to 592 s each on 16 vCPUs (AMD EPYC).", "a search for a fragment's poses with the learned potential PET-MAD (151 atoms): 4,118 s on 16 vCPUs (Intel Xeon).", "r²SCAN+rVV10 single point on a slab in our DFT code, with a search for lower electronic states (124 atoms): 375 s on 16 vCPUs (AMD EPYC).", "optB88-vdW single point on a slab in our DFT code, with a search for lower electronic states (124 atoms): 151 s on 16 vCPUs (AMD EPYC).", "RPBE single point on a slab in our DFT code, with a search for lower electronic states (124 atoms): 109 s on 16 vCPUs (AMD EPYC).", "rev-vdW-DF2 single point on a slab in our DFT code, with a search for lower electronic states (151 atoms): 390 s on 32 vCPUs (AMD EPYC).", "rev-vdW-DF2 force constants of an adsorbate by finite differences in our DFT code, 5 runs (151 atoms): 1,636 to 5,053 s each on 16 vCPUs (AMD EPYC, Intel Xeon).", "r²SCAN+rVV10 single point on a slab in our DFT code, with a search for lower electronic states (151 atoms): 961 s on 32 vCPUs (AMD EPYC).", "optB88-vdW single point on a slab in our DFT code, with a search for lower electronic states (151 atoms): 309 s on 32 vCPUs (AMD EPYC).", "RPBE single point on a slab in our DFT code, with a search for lower electronic states (151 atoms): 649 s on 32 vCPUs (AMD EPYC)."]}